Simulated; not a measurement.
{"title": "Selective deposition: Hf(NO₃)₄ [tetrakis(nitrato)hafnium] on a layer of the inhibitor Hacac [acetylacetone (enol)] on bare Cu(111)", "layer": {"each_molecule_binds_by": "Hacac → C₅H₇O₂* + ½ H₂", "molecules_in_the_full_cell": 4, "molecules_per_nm2": 2.7, "note": "The layer is taken as given here, whether or not it would form and last at a process's temperature."}, "notation": "A star marks what is bound to the surface, and an inhibitor's group is written as its formula in square brackets.", "series": [{"series": "Selective deposition: Hf(NO₃)₄ [tetrakis(nitrato)hafnium] on a layer of Hacac [acetylacetone (enol)] on each surface", "what_changes": "the surface"}, {"series": "Selective deposition: each precursor on a layer of Hacac [acetylacetone (enol)] on bare Cu(111)", "what_changes": "the precursor"}, {"series": "Selective deposition: Hf(NO₃)₄ [tetrakis(nitrato)hafnium] on a layer of each inhibitor on bare Cu(111)", "what_changes": "the inhibitor"}], "method": {"slab": "The slab was cut from the bulk crystal, with 4 atomic layers. The lowest 2 are held at the bulk's places. Its pattern was then repeated in a wider cell. Learned potentials proposed the layer's packing. For this record DFT relaxed all but the 54 held atoms of the slab's 164 (Cu₁₀₈C₂₀H₂₈O₈), in a periodic cell of 13.08 by 13.08 Å at 120° (1.48 nm²) that is 30 Å high. Those atoms and that height are the full layer's.", "dft": "Plane-wave PAW DFT, with a cutoff of 540 eV (around which the plane waves fade out), a 2×2 mesh of k-points shifted from Γ by 0.5 and 0.5 of a step, Gaussian smearing of 0.2 eV and a dipole correction. Each gas is one molecule in a box, at the same cutoff. Structures were converged on r²SCAN+rVV10's own forces, to 0.05 eV/Å, or at worst 0.1, unless a doubt says otherwise, by our optimiser, in which a learned potential only chooses the next point. Each energy is then a single point with a search for lower electronic states, magnetic ones included. The values in optB88-vdW and rev-vdW-DF2 are such single points on r²SCAN+rVV10's structures, and not those methods' own minima or saddles.", "search": "The structures were proposed by the potential PET-MAD (PET-MAD-S 1.6, learned from r²SCAN without spin), with D3(BJ) added. For binding, the whole precursor was dropped on the layer from up to 32 starts, and the lowest were briefly annealed with the layer. A reaction's own start counts as bound too, unless the potential's way in to it has a hump that would hinder it. A lower start behind such a hump is noted, or listed as a reaction if it binds by over 1.8 eV. Each search's energies count from the lowest, in DFT, of a few forms of the layer alone, among them any lower one that it had itself made. These reactions were searched, unless a note says otherwise: the sort that is fastest on the clean face and up to two others, at the roomiest places that the layer leaves, and the likeliest of a few sorts of attack on the inhibitor. For each, the precursor was lowered into the layer from up to 32 starts, held with its bonds half made, and annealed. The lowest structures were climbed to saddles, or scanned along those bonds. Where the top was low, the precursor was also drawn back out by stages, to look for a higher point on its way in. DFT then converged the best path's top and its products, but didn't follow the path between them. A saddle has a negative curvature in DFT along the reacting bonds, and may have soft unstable motions besides. Where none was reached, the top is a structure that springs held, without the springs' energy, which can lie above or below the true saddle. Where the way in has a top too, the values are for the one whose free energy at 500 K is estimated to be higher, and each rate takes whichever is higher by its own method and temperature. A second learned potential also annealed some of the best structures, and its structure is used where DFT found that clearly lower. A lower pose or path, or another reaction altogether, may exist.", "states": "All of these are r²SCAN+rVV10's, unless a key names another method. An atom's number is its place in the cell, and a bonded neighbour is any atom within about 1.3 times the sum of the covalent radii, which at a saddle can be a mere contact. Energies count from the surface before the step, with any arriving gas far away. Atoms' moments are Hirshfeld's. The dipole is the whole cell's, and is positive where its positive end is on top. The room above a site is the mean distance to the inhibitors' nearest heavy atom from points 1.5, 3 and 4.5 Å above it, each counted up to 6 Å. Positions are those of the precursor and the atoms that hold it, with the vacuum along +z.", "rates": "Rates are by transition-state theory, from each named method's energies on r²SCAN+rVV10's structures, with a value for each temperature. The spread is the range of the methods' logarithms. rev-vdW-DF2 and optB88-vdW are close kin, so their agreement shows little. Gases are ideal, with their translation, rigid rotation, symmetry number and spin. Estimated vibrations come from a rule of ours, which turns a gas's rigid motions into soft vibrations and is fitted to calculated ones, so their prefactors are only typical ones. On 919 calculated states, most of them outside that fit, it misses the free energy's thermal part by 12% on average (about 13-fold in a rate at 280 °C), and by far more with bulky ligands, so it's shifted to match a like calculated state where there is one. For a bulky precursor that is bonded or reacting on an insulator's layer, that shift instead comes from fits of ours to how tightly its structure is held, made on about 4,000 calculated states. With each face left out in turn, they miss those states' thermal part by 5% on average (about threefold in a rate at 250 °C). They're less sure in the most crowded states, and at a top that is no saddle. On a conductor's layer the same fits are used, and are less sure, since they were made on insulators. They're corrected there by half of their mean miss on the clean face, for that precursor or else for others. Every site is taken to cover 0.2 nm², to match the calculated one, to ignore its neighbours and to trap each molecule that strikes it while it's empty. Desorption follows from that by detailed balance. “At once” marks a constant over kT/h, about 10¹³ s⁻¹, where this theory fails and no spread is given. A reaction's rate is how fast an unreacted site is converted for good, if that were its only reaction. A product can fall back until its by-product leaves, or until a further step uses it up, which is assumed to take a second. Only the time that a site spends unreacted is counted, so a rate can exceed that step's. A reaction with no barrier, whose product lies below the bound molecule, is taken straight from the gas, with no wait as that molecule, so its rate is an upper limit. The rate includes the wait for a molecule, so it can't exceed the collisions, and methods that all reach that limit may still differ on the barrier. Tunnelling, other conformers and a weakly bound molecule's free gliding are left out, so the spread isn't the whole error. These are single steps on an ideal face, and not rates of growth."}, "known_errors": ["This method's transition states missed our check against measurements: r²SCAN+rVV10 put 18 of 19, mostly of small molecules on silicon and metals, lower against the gas than experiments do, and was off by 0.38 eV on average (76% of their mean size, or 3.7 decades in a rate at 250 °C), and rev-vdW-DF2 by 0.30 eV (59%). A second check judged r²SCAN+rVV10's mean errors by pass marks that we fixed beforehand. Its measurements are mostly of small molecules, and its desorptions mostly of weakly bound ones, near 200 K. The 55 free-energy barriers to desorption from metals were 22% off, mostly too high, which passes, but is no better than guessing one value for all (rev-vdW-DF2 was 30% off, mostly too low, and misses). Without Au and Ag r²SCAN+rVV10's error is 32%, which would miss. The 31 on bare oxides and graphite were 18% off, which passes (rev-vdW-DF2 was 29% off, and misses). The 20 prefactors of desorption were 1.5 decades off, mostly too high, which only just passes, but is no better than guessing one value for all. The 16 free-energy barriers to a first reaction on metals were 26% off, mostly too low, which misses (rev-vdW-DF2 was 26% off, mostly too low, and misses). The 14 free-energy barriers to a layer's decomposition on metals were 51% off, mostly too high, which misses, and is no better than guessing one value for all (rev-vdW-DF2 was 50% off, and misses). The worst was four times too high, in a perfect layer that left its fragments no free site, and 3 more layers gave no value. The 10 chances that a precursor reacts at a collision were 4.2 decades off, too high in 8, which misses, and is no better than guessing one value for all (rev-vdW-DF2 was 4.0 decades off, too high in 8, and misses). About half of those references are our estimates from the dose that saturates a face, whereas the calculation is for its best site. The 12 chances that H₂ or CH₄ reacts at a collision with a metal were 1.6 decades off, too high in 12, which passes (rev-vdW-DF2 was 1.0 decades off, too high in 10, and passes). The 43 full layers' densities were 27% off, which misses. On metals the outcome was right for 42 of 43 molecules that react on heating, and 18 of 27 that leave whole, which misses. Another 5 of its slowest cases hadn't ended. No rate was checked for a precursor of Mo, Ru or Hf, on a native oxide, or for any precursor on a layer.", "The layer is one packing in a small periodic cell, on an ideal slab, and a missing molecule repeats in every cell. A real layer has a range of gaps, and boundaries and dirt, and can spread aside to make room. A co-reactant can also change it, as by hydrolysing a silane's remaining ligands. So these numbers don't say whether a real film grows. No barrier in a layer has been checked against a measurement.", "Forty cases on layers were searched again, from another seed and with twice the effort. In r²SCAN+rVV10, 76 bound states moved by 0.06 eV on average (5% of the binding), and three were lower by 0.2 to 0.9 eV. 126 reactions' tops moved by 0.15 eV (13% of their mean distance from the gas's level): 12 were lower by 0.2 to 1.3 eV, and 14 higher by 0.2 to 1.0. So the fastest rate at 250 °C moved over a hundredfold on 17 of 75 faces. Both searches share their potentials and their rules for sites, and can miss the same path.", "Outside the rates, energies are electronic ones, extrapolated to no smearing, with no zero-point, thermal or entropy terms and no spin–orbit coupling. They hold for this slab and coverage, and the slab's size wasn't varied for this case.", "These are calculated steps on ideal slabs, and no forecast of whether or where a film grows, even where the methods agree. A rule that we built on such steps called 22 of 50 published cases of selective deposition rightly (44%), where always saying “no selectivity” gets 25."], "on_the_full_layer": {"the_layer_alone": {"room_above_the_roomiest_site_Å": 2.5, "work_function_eV": 3.07, "dipole_e_Å": 1.56}, "binding": {"doubts": ["Some of these results are doubtful; see the notes after them."], "value": {"quantity": "adsorption energy of the whole precursor, which is negative where it binds", "eV": {"r²SCAN+rVV10": -1.87, "optB88-vdW": -1.61, "rev-vdW-DF2": -1.17}, "agreement": "The slab's 3 methods with dispersion agree on the sign, and span 0.70 eV, or 37% of r²SCAN+rVV10's value."}, "held_by": "bonding of its N to the face's Cu and bonding of its O to the face's Cu", "shortest_distances_Å": {"its O to the face's Cu": 2.04, "its N to the face's Cu": 2.0}, "height_of_its_Hf_above_the_undisturbed_layer's_highest_heavy_atom_Å": 0.8, "bader_charge_of_the_bound_molecule_e": -1.51, "notes_on_the_results": {"doubts": ["The search moved inhibitors by up to 2.2 Å across the face, and the energies include that. No barrier to those moves was calculated, so the layer may block more than this shows."]}}, "reactions": [{"sort": "scission of its N–O bond", "equation": "Hf(NO₃)₄ → HfN₄O₁₂*, with its ring open", "outcome": "DFT converged a saddle, which in the learned potential leads from the whole precursor to the products.", "doubts": ["Some of these results are doubtful; see the notes after them."], "values": [{"quantity": "energy of the saddle, from the layer and the gas apart", "eV": {"r²SCAN+rVV10": -1.76, "optB88-vdW": -1.53, "rev-vdW-DF2": -1.06}, "agreement": "The slab's 3 methods with dispersion agree on the sign, and span 0.70 eV, or 40% of r²SCAN+rVV10's value."}, {"quantity": "barrier, from the bound precursor to the saddle", "eV": {"r²SCAN+rVV10": 0.11, "optB88-vdW": 0.08, "rev-vdW-DF2": 0.11}, "agreement": "The slab's 3 methods with dispersion span 0.03 eV, or 27% of r²SCAN+rVV10's value."}, {"quantity": "reaction energy with all the products on the surface, from the layer and the gas apart", "eV": {"r²SCAN+rVV10": -3.48, "optB88-vdW": -2.96, "rev-vdW-DF2": -2.45}, "agreement": "The slab's 3 methods with dispersion agree on the sign, and span 1.03 eV, or 30% of r²SCAN+rVV10's value."}], "states": [{"state": "the reaction's top", "energy_eV": -1.76, "lengths_Å": {"N167–O166": 1.69, "N167–Cu97": 1.98, "O166–Cu98": 2.14}, "height_of_its_Hf_above_the_undisturbed_layer's_highest_heavy_atom_Å": 0.6, "bonded_neighbours_Å": {"Cu97": "N167 1.98, 9 Cu at 2.43 to 2.65", "Cu98": "O166 2.14, 9 Cu at 2.50 to 2.62", "O166": "N167 1.69, Hf165 2.04, Cu98 2.14", "N167": "O168 1.33, O169 1.37, O166 1.69, Cu97 1.98, Hf165 2.62"}, "bader_charges_e": {"Cu97": 0.16, "Cu98": 0.21, "O166": -0.9, "N167": 0.36}, "work_function_eV": 4.4, "dipole_e_Å": 0.45}, {"state": "the products on the surface", "energy_eV": -3.48, "lengths_Å": {"N167–O166": 2.96, "N167–Cu97": 2.55, "O166–Cu98": 2.02}, "height_of_its_Hf_above_the_undisturbed_layer's_highest_heavy_atom_Å": -0.3, "bonded_neighbours_Å": {"Cu97": "O166 2.04, 9 Cu at 2.43 to 2.63", "Cu98": "O166 2.02, 9 Cu at 2.46 to 2.58", "O166": "Hf165 2.00, Cu93 2.01, Cu98 2.02, Cu97 2.04", "N167": "O169 1.30, O168 1.35, Cu96 1.94, Hf165 2.74"}, "bader_charges_e": {"Cu97": 0.24, "Cu98": 0.23, "O166": -1.2, "N167": 0.17}, "moments_muB": {"cell": 0.57, "Cu97": 0.01, "Cu98": 0.0, "O166": 0.0, "N167": 0.27}, "work_function_eV": 4.33, "dipole_e_Å": 0.51}], "positions_Å": {"the reaction's top": "Cu93 7.21 2.52 12.13; Cu97 7.29 -0.12 12.09; Cu98 9.43 1.21 12.32; Hf165 8.39 0.48 16.29; O166 8.77 0.98 14.35; N167 7.19 0.53 13.95; O168 6.51 1.66 13.89; O169 6.85 -0.16 15.09; O170 9.41 0.81 18.28; N171 10.42 1.43 17.78; O172 11.34 1.83 18.43; O173 10.33 1.59 16.50; O174 7.70 2.51 16.77; N175 6.67 2.16 17.47; O176 5.88 2.95 17.90; O177 6.59 0.90 17.63; O178 9.76 -1.26 16.45; N179 9.03 -1.90 17.31; O180 9.43 -2.85 17.90; O181 7.87 -1.40 17.45"}, "notes_on_the_results": {"doubts": ["The search moved inhibitors by up to 2.7 Å across the face, and the energies include that. No barrier to those moves was calculated, so the layer may block more than this shows."]}}], "not_searched": ["No further reaction was searched, since in the learned potential the precursor reacts freely with the face itself."], "rates": {"celsius": [150, 250, 350], "gas_pressure_Pa": 10, "log10_collisions_with_a_site_per_second": [4.1, 4.0, 4.0], "the_whole_molecule": {"vibrations": "estimated", "entropy_of_adsorption_J_per_mol_K_at_250_C_and_1_bar": -228, "desorption": {"log10_prefactor_per_second_at_250_C": 19.7, "arrhenius_activation_energy_eV_at_250_C": {"r²SCAN+rVV10": 1.8, "rev-vdW-DF2": 1.1, "optB88-vdW": 1.53}, "log10_rate_constant_per_second": {"r²SCAN+rVV10": [-1.7, 2.4, 5.2], "rev-vdW-DF2": [6.6, 9.1, 10.8], "optB88-vdW": [1.4, 5.0, 7.3], "spread": [8.3, 6.7, 5.6]}}, "log10_share_of_sites_taken_if_it_did_not_react": {"r²SCAN+rVV10": [0.0, 0.0, -1.2], "rev-vdW-DF2": [-2.5, -5.1, -6.8], "optB88-vdW": [0.0, -1.0, -3.3], "spread": [2.5, 5.1, 5.6]}}, "reactions": [{"equation": "Hf(NO₃)₄ → HfN₄O₁₂*, with its ring open", "vibrations": "estimated", "over_its_transition_state_from_the_bound_molecule": {"log10_prefactor_per_second_at_250_C": 13.2, "arrhenius_activation_energy_eV_at_250_C": {"r²SCAN+rVV10": 0.09, "rev-vdW-DF2": 0.09, "optB88-vdW": 0.06}, "log10_rate_constant_per_second": {"r²SCAN+rVV10": [12.2, 12.3, 12.5], "rev-vdW-DF2": [12.1, 12.3, 12.4], "optB88-vdW": [12.5, 12.6, 12.7], "spread": [0.4, 0.3, 0.3]}}, "log10_reverse_rate_constant_per_second": {"r²SCAN+rVV10": [-6.7, -2.8, -0.2], "rev-vdW-DF2": [-2.8, 0.3, 2.4], "optB88-vdW": [-3.3, -0.1, 2.1], "spread": [3.9, 3.1, 2.6]}, "log10_chance_that_a_colliding_molecule_reacts_before_it_leaves": {"r²SCAN+rVV10": [0.0, 0.0, 0.0], "rev-vdW-DF2": [0.0, 0.0, -0.9], "optB88-vdW": [0.0, 0.0, 0.0], "spread": [0.0, 0.0, 0.9]}, "log10_rate_per_site_per_second": {"r²SCAN+rVV10": [4.1, 4.0, 4.0], "rev-vdW-DF2": [4.1, 4.0, 3.1], "optB88-vdW": [4.1, 4.0, 4.0], "spread": [0.0, 0.0, 0.9]}}]}}, "on_the_layer_with_one_molecule_missing": {"the_layer_alone": {"room_above_the_roomiest_site_Å": 4.1, "work_function_eV": 3.22, "dipole_e_Å": 1.43}, "binding": {"value": {"quantity": "adsorption energy of the whole precursor, which is negative where it binds", "eV": {"r²SCAN+rVV10": -2.08, "optB88-vdW": -1.82, "rev-vdW-DF2": -1.39}, "agreement": "The slab's 3 methods with dispersion agree on the sign, and span 0.69 eV, or 33% of r²SCAN+rVV10's value."}, "held_by": "bonding of its O to the face's Cu", "shortest_distances_Å": {"its O to the face's Cu": 1.98}, "height_of_its_Hf_above_the_undisturbed_layer's_highest_heavy_atom_Å": 0.3, "bader_charge_of_the_bound_molecule_e": -1.63}, "reactions": [{"sort": "scission of its N–O bond", "equation": "Hf(NO₃)₄ → HfN₄O₁₂*, with its ring open", "outcome": "The learned potential found no barrier to the change of bonds, and DFT didn't test that.", "values": [{"quantity": "reaction energy with all the products on the surface, from the layer and the gas apart", "eV": {"r²SCAN+rVV10": -3.59, "optB88-vdW": -3.09, "rev-vdW-DF2": -2.59}, "agreement": "The slab's 3 methods with dispersion agree on the sign, and span 1.00 eV, or 28% of r²SCAN+rVV10's value."}], "states": [{"state": "the products on the surface", "energy_eV": -3.59, "lengths_Å": {"N157–O159": 2.79, "N157–Cu107": 3.64, "O159–Cu105": 3.92}, "height_of_its_Hf_above_the_undisturbed_layer's_highest_heavy_atom_Å": -0.5, "bonded_neighbours_Å": {"Cu105": "9 Cu at 2.45 to 2.52", "Cu107": "9 Cu at 2.45 to 2.51", "N157": "O158 1.32, O156 1.33, Cu88 1.94", "O159": "Hf151 1.95, Cu84 2.00, Cu85 2.00, Cu87 2.15"}, "bader_charges_e": {"Cu105": 0.09, "Cu107": 0.0, "N157": 0.22, "O159": -1.19}, "moments_muB": {"cell": 0.72, "Cu105": 0.0, "Cu107": 0.0, "N157": 0.37, "O159": 0.0}, "work_function_eV": 4.17, "dipole_e_Å": 0.65}], "positions_Å": {"the products on the surface": "Cu84 0.71 3.79 12.14; Cu85 2.93 5.06 12.06; Cu87 2.88 2.48 12.22; Cu88 5.12 3.85 12.14; Cu92 5.08 1.21 12.16; Cu104 0.70 6.35 12.17; Cu105 2.91 7.56 12.14; Cu107 5.09 6.32 12.07; Hf151 2.56 4.92 15.21; O152 0.79 6.11 14.38; N153 0.74 6.98 15.34; O154 0.09 7.99 15.27; O155 1.46 6.66 16.34; O156 4.32 3.90 15.01; N157 4.77 3.22 13.95; O158 4.34 1.97 13.95; O159 2.11 4.00 13.55; O160 3.34 6.81 14.36; N161 4.15 7.17 15.34; O162 4.76 8.21 15.29; O163 4.20 6.33 16.27; O164 0.90 3.77 16.11; N165 1.48 3.59 17.25; O166 0.98 3.00 18.16; O167 2.65 4.12 17.30"}}], "not_searched": ["No further reaction was searched, since in the learned potential the precursor reacts freely with the face itself."], "rates": {"celsius": [150, 250, 350], "gas_pressure_Pa": 10, "log10_collisions_with_a_site_per_second": [4.1, 4.0, 4.0], "the_whole_molecule": {"vibrations": "estimated", "entropy_of_adsorption_J_per_mol_K_at_250_C_and_1_bar": -225, "desorption": {"log10_prefactor_per_second_at_250_C": 19.6, "arrhenius_activation_energy_eV_at_250_C": {"r²SCAN+rVV10": 2.0, "rev-vdW-DF2": 1.31, "optB88-vdW": 1.74}, "log10_rate_constant_per_second": {"r²SCAN+rVV10": [-4.2, 0.3, 3.4], "rev-vdW-DF2": [3.9, 7.0, 9.0], "optB88-vdW": [-1.2, 2.8, 5.5], "spread": [8.1, 6.7, 5.6]}}, "log10_share_of_sites_taken_if_it_did_not_react": {"r²SCAN+rVV10": [0.0, 0.0, -0.1], "rev-vdW-DF2": [-0.2, -2.9, -5.0], "optB88-vdW": [0.0, 0.0, -1.5], "spread": [0.2, 2.9, 4.9]}}, "reactions": [{"equation": "Hf(NO₃)₄ → HfN₄O₁₂*, with its ring open", "note": "No barrier was found on the path to its product, so its rate is an upper limit.", "vibrations": "estimated", "log10_chance_that_a_colliding_molecule_reacts_before_it_leaves": {"r²SCAN+rVV10": [0.0, 0.0, 0.0], "rev-vdW-DF2": [0.0, 0.0, 0.0], "optB88-vdW": [0.0, 0.0, 0.0], "spread": [0.0, 0.0, 0.0]}, "log10_rate_per_site_per_second": {"r²SCAN+rVV10": [4.1, 4.0, 4.0], "rev-vdW-DF2": [4.1, 4.0, 4.0], "optB88-vdW": [4.1, 4.0, 4.0], "spread": [0.0, 0.0, 0.0]}}]}}, "run_times": ["annealing of the layer with the learned potential PET-MAD and D3(BJ), 2 runs (150 to 164 atoms): 570 to 746 s each on 16 vCPUs (AMD EPYC).", "search for the precursor's poses on the layer with the learned potential PET-MAD and D3(BJ), 2 runs (167 to 181 atoms): 1,305 to 1,557 s each on 16 vCPUs (AMD EPYC).", "search for the precursor's reaction in the layer with the learned potential PET-MAD and D3(BJ), 2 runs (167 to 181 atoms): 5,051 to 5,297 s each on 16 vCPUs (AMD EPYC, Intel Xeon).", "r²SCAN+rVV10 relaxation of a molecule in the DFT code, with the learned potential PET-MAD choosing the steps (17 atoms): 43 s on 16 vCPUs (AMD EPYC).", "r²SCAN+rVV10 single point of a molecule in the DFT code, with a search for lower electronic states (17 atoms): 58 s on 16 vCPUs (AMD EPYC).", "r²SCAN+rVV10 relaxation, with the learned potential PET-MAD choosing the steps, 10 runs (150 to 181 atoms): 105 to 1,850 s each on 16 vCPUs (AMD EPYC, Intel Xeon).", "anneals by molecular dynamics, and relaxations with a learned potential, and not DFT, 4 runs (167 to 181 atoms): 175 to 262 s each on one shared H100.", "r²SCAN+rVV10 single point, with a search for lower electronic states, 7 runs (150 to 181 atoms): 1,118 to 2,935 s each on 16 vCPUs (AMD EPYC, Intel Xeon).", "r²SCAN+rVV10 search for a saddle in the DFT code, with the learned potential PET-MAD choosing the steps, 2 runs (181 atoms): 511 to 560 s each on 16 vCPUs (AMD EPYC).", "rev-vdW-DF2 single point, with a search for lower electronic states, 2 runs (150 to 164 atoms): 520 to 1,065 s each on 16 vCPUs (AMD EPYC).", "optB88-vdW single point, with a search for lower electronic states, 2 runs (150 to 164 atoms): 506 to 686 s each on 16 vCPUs (AMD EPYC).", "rev-vdW-DF2 single point of a molecule in the DFT code, with a search for lower electronic states (17 atoms): 25 s on 16 vCPUs (AMD EPYC).", "optB88-vdW single point of a molecule in the DFT code, with a search for lower electronic states (17 atoms): 22 s on 16 vCPUs (AMD EPYC).", "a run of the DFT code that needed more memory, 6 runs (167 to 181 atoms): 917 to 3,584 s each on 16 vCPUs (AMD EPYC, Intel Xeon).", "rev-vdW-DF2 single point, with a search for lower electronic states, 5 runs (167 to 181 atoms): 449 to 1,915 s each on 32 vCPUs (AMD EPYC, Intel Xeon).", "optB88-vdW single point, with a search for lower electronic states, 5 runs (167 to 181 atoms): 436 to 996 s each on 32 vCPUs (AMD EPYC, Intel Xeon).", "r²SCAN+rVV10 relaxation, with the learned potential PET-MAD choosing the steps (167 atoms): 2,254 s on 32 vCPUs (Intel Xeon).", "r²SCAN+rVV10 single point, with a search for lower electronic states (167 atoms): 1,764 s on 32 vCPUs (Intel Xeon)."]}